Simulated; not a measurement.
{"material": "CaZrO₃/LaSc₀.₅Lu₀.₅O₃ on CaZrO₃(001)", "family": "junctions of perovskite oxides", "design": {"substrate": "CaZrO3", "face": "001", "first": "CaZrO3", "second": "LaSc0.5Lu0.5O3"}, "junction": "CaZrO₃/LaSc₀.₅Lu₀.₅O₃ on CaZrO₃(001)", "structure": "perovskite", "substrate": "CaZrO₃", "face": "(001)", "method": {"program": "dft", "version": "0.2.0 for most permittivities and relaxations of superlattices", "settings": "PAW at 520 eV. Each layer is relaxed in r²SCAN as a strained bulk crystal. Its band edges are those of a dielectric-dependent hybrid, which is PBE0 with its share of exact exchange set once to the inverse of the layer's electronic permittivity in r²SCAN. r²SCAN adds the shifts from a finer k-mesh and from spin–orbit coupling. The potentials at the atoms of an r²SCAN superlattice line up the two layers, whose middles are held while the interfaces relax, and the barriers are the mean of its two interfaces'."}, "check_against_measurements": {"summary": "The barrier for holes was compared with five measured junctions (Schafranek et al., 2011; Treske et al., 2015; Baniecki et al., 2017; Kim et al., 2019; Hoffmann et al., 2026), which are too few for a verdict. Two of the five are photoemission values that their authors think 0.3 and 0.4 eV too small, and two more junctions were left out since laboratories disagree. Its mean error was 0.58 eV in a value, more than the measured values' mean size of 0.34 eV, and 0.43 eV in a change between two junctions, which beats predicting no change (0.73 eV) only through one of the five. Two barriers calculated as 1.1 eV were measured as 0.16 and 0.30 eV, and one calculated as −0.54 eV as 0.15 eV. HSE06, which hadn't been chosen beforehand, did better on the same five, with 0.37 eV in a value and 0.16 eV in a change. The barrier for electrons did worse than predicting no change, with a mean error of 1.2 eV on six junctions, whose values were derived from valence offsets and gaps, or from tunnelling fits that their authors call underestimates (Kim et al., 2017 and 2019; Cho et al., 2021). Alloys and the gaps are unchecked.", "properties": {"barrier for holes": {"bar": "missed, with too few cases, an error in a change of 0.43 eV, against a bar of 0.35 and 0.73 for predicting no change, and an error in a value of 0.58 eV, against a bar of 0.17", "least_change_taken_as_resolved": "0.75 eV"}}, "failed": {"barrier for electrons": "an error in a change of 0.83 eV, against a bar of 0.13 and 0.27 for predicting no change"}}, "warnings": "An alloy is one small ordered cell, the interfaces are undoped, and the atoms don't vibrate. Whether a layer could be grown, or would relax its strain, separate or take another structure, is untested. Each bulk layer keeps a centre of inversion, so a ferroelectric is calculated unpolarised. The superlattice's free planes can polarise. In five junctions with a titanate, barring their moves in the plane changed the r²SCAN line-up by up to 0.05 eV. Relaxed in the DFT code's r²SCAN, eleven alloys' lattice constants lay from 0.1% below to 0.8% above the interpolated ones, so an alloy's strains can be out by that much. Two B cations in equal amounts are in rock-salt order, whose gap may be far from a random alloy's. The layers share an AO plane at one interface and a BO₂ plane at the other, and the barriers are the mean of the two. Those planes leave no charge even where the cations' valences differ, so any electron gas is left out.", "definitions": "The barrier for electrons is the second layer's conduction edge less the first's, and that for holes is the first's valence edge less the second's. Of the four methods, the last is the result, and the only one that the check against measurements speaks of. The substrate only sets the lattice in the plane. Strain is positive under tension, against a lattice that in an alloy is interpolated linearly between calculated ones.", "barriers_from_the_first_layer_into_the_second_eV": {"r²SCAN": {"electrons": 0.844, "holes": -0.866}, "HSE06": {"electrons": 1.168, "holes": -0.667}, "dielectric-dependent hybrid": {"electrons": 1.093, "holes": -0.758}, "that hybrid with spin–orbit coupling": {"electrons": 1.102, "holes": -0.923}}, "calculated_alignment": "staggered (type II)", "layers": [{"material": "CaZrO₃", "is_an_ordered_model_of_an_alloy": false, "strains_along_the_cell_vectors_in_the_plane_percent": [0.0, 0.0], "principal_strains_in_the_plane_percent": [-0.0, -0.0], "strain_along_the_growth_percent": -0.02, "mean_bonds_A": {"Zr–O": 2.099}, "mean_B_O_B_angles_degrees": {"in the plane": 146.1, "across the plane": 144.3}, "electronic_permittivity_r2scan": 4.26, "share_of_exact_exchange": 0.235, "orbitals_of_the_edges_r2scan": {"valence": {"O 2p": 0.99, "Zr 4p": 0.01}, "conduction": {"O 2p": 0.031, "Zr 4d": 0.968}}, "gap_eV": {"r²SCAN": 4.497, "HSE06": 5.56, "dielectric-dependent hybrid": 6.168, "that hybrid with spin–orbit coupling": 6.155}, "structure_before_relaxing_A": {"symbols": ["O", "O", "O", "O", "O", "O", "O", "O", "O", "O", "O", "O", "Zr", "Zr", "Zr", "Zr", "Ca", "Ca", "Ca", "Ca"], "cell": [[5.671, 0.0, 0.0], [0.0, 5.671, 0.0], [0.0, 0.0, 8.02]], "positions": [[1.275975, 1.559525, -0.2005], [4.111475, 1.275975, 0.2005], [1.559525, 4.395025, -0.2005], [4.395025, 4.111475, 0.2005], [0.28355, 0.0, 2.005], [2.55195, 2.8355, 2.005], [1.275975, 1.559525, 4.2105], [4.111475, 1.275975, 3.8095], [1.559525, 4.395025, 4.2105], [4.395025, 4.111475, 3.8095], [-0.28355, 0.0, 6.015], [3.11905, 2.8355, 6.015], [0.0, 0.0, 0.0], [2.8355, 2.8355, 0.0], [0.0, 0.0, 4.01], [2.8355, 2.8355, 4.01], [2.8355, 0.0, 2.005], [0.0, 2.8355, 2.005], [2.8355, 0.0, 6.015], [0.0, 2.8355, 6.015]]}, "structure_after_relaxing_A": {"symbols": ["O", "O", "O", "O", "O", "O", "O", "O", "O", "O", "O", "O", "Zr", "Zr", "Zr", "Zr", "Ca", "Ca", "Ca", "Ca"], "cell": [[5.671, 0.0, 0.0], [0.0, 5.671, 0.0], [0.0, 0.0, 8.018091]], "positions": [[1.128148, 1.7058, 7.564826], [3.963648, 1.1297, 0.453265], [1.707352, 4.5413, 7.564826], [4.542852, 3.9652, 0.453265], [0.603674, 0.229431, 2.004523], [2.231826, 3.064931, 2.004523], [1.128148, 1.7058, 4.46231], [3.963648, 1.1297, 3.555781], [1.707352, 4.5413, 4.46231], [4.542852, 3.9652, 3.555781], [5.067326, -0.229431, 6.013568], [3.439174, 2.606069, 6.013568], [0.0, 0.0, -0.0], [2.8355, 2.8355, -0.0], [0.0, 0.0, 4.009045], [2.8355, 2.8355, 4.009045], [2.89674, -0.261351, 2.004523], [-0.06124, 2.574149, 2.004523], [2.77426, 0.261351, 6.013568], [0.06124, 3.096851, 6.013568]]}}, {"material": "LaSc₀.₅Lu₀.₅O₃", "is_an_ordered_model_of_an_alloy": true, "strains_along_the_cell_vectors_in_the_plane_percent": [-2.63, -2.63], "principal_strains_in_the_plane_percent": [-2.63, -2.63], "strain_along_the_growth_percent": 2.5, "mean_bonds_A": {"Sc–O": 2.095, "Lu–O": 2.179}, "warning": "The spin–orbit shift of a valence edge with Lu 4f in it is r²SCAN's, and is too large. In LaLuO₃ the DFT code gives 0.21 eV in r²SCAN, and 0.04 eV in the hybrid itself.", "mean_B_O_B_angles_degrees": {"in the plane": 144.4, "across the plane": 147.2}, "electronic_permittivity_r2scan": 4.53, "share_of_exact_exchange": 0.221, "orbitals_of_the_edges_r2scan": {"valence": {"O 2p": 0.729, "Lu 4f": 0.229, "La 5p": 0.007, "La 5d": 0.023, "La 4f": 0.006}, "conduction": {"O 2p": 0.026, "Sc 3d": 0.355, "Lu 5d": 0.161, "La 5d": 0.12, "La 4f": 0.337}}, "gap_eV": {"r²SCAN": 4.476, "HSE06": 6.061, "dielectric-dependent hybrid": 6.503, "that hybrid with spin–orbit coupling": 6.335}, "structure_before_relaxing_A": {"symbols": ["O", "O", "O", "O", "O", "O", "O", "O", "O", "O", "O", "O", "Sc", "Lu", "Lu", "Sc", "La", "La", "La", "La"], "cell": [[5.671, 0.0, 0.0], [0.0, 5.671, 0.0], [0.0, 0.0, 8.368611]], "positions": [[1.275975, 1.559525, -0.209225], [4.111475, 1.275975, 0.209225], [1.559525, 4.395025, -0.209225], [4.395025, 4.111475, 0.209225], [0.283537, 0.0, 2.092153], [2.551963, 2.8355, 2.092153], [1.275975, 1.559525, 4.39353], [4.111475, 1.275975, 3.97508], [1.559525, 4.395025, 4.39353], [4.395025, 4.111475, 3.97508], [-0.283537, 0.0, 6.276458], [3.119037, 2.8355, 6.276458], [0.0, 0.0, 0.0], [2.8355, 2.8355, 0.0], [0.0, 0.0, 4.184305], [2.8355, 2.8355, 4.184305], [2.8355, 0.0, 2.092153], [0.0, 2.8355, 2.092153], [2.8355, 0.0, 6.276458], [0.0, 2.8355, 6.276458]]}, "structure_after_relaxing_A": {"symbols": ["O", "O", "O", "O", "O", "O", "O", "O", "O", "O", "O", "O", "Sc", "Lu", "Lu", "Sc", "La", "La", "La", "La"], "cell": [[5.671, 0.0, 0.0], [0.0, 5.671, 0.0], [0.068323, 0.0, 8.441628]], "positions": [[1.15717, 1.680295, 7.947498], [4.010402, 1.105036, 0.504235], [1.728921, 4.565964, 7.937393], [4.582153, 3.990705, 0.494129], [0.607774, 0.187419, 2.070626], [2.261888, 3.022919, 2.150188], [1.209063, 1.730464, 4.725049], [3.958509, 1.155205, 3.726684], [1.780814, 4.515795, 4.714943], [4.53026, 3.940536, 3.716579], [5.13155, -0.187419, 6.371002], [3.477435, 2.648081, 6.29144], [0.0, 0.0, 0.0], [2.8355, 2.8355, -0.0], [0.034162, 0.0, 4.220814], [2.869662, 2.8355, 4.220814], [2.931273, -0.237369, 2.121069], [-0.061612, 2.598131, 2.099745], [2.80805, 0.237369, 6.320559], [0.129935, 3.072869, 6.341883]]}}], "superlattice": {"thicknesses_A": {"CaZrO₃": 22.0, "LaSc₀.₅Lu₀.₅O₃": 27.4}, "atoms_held": [1, 3, 6, 8, 11, 14, 17, 20, 23, 26, 29, 31, 34, 36, 39, 42, 45, 48, 51, 53, 56, 59, 63, 66, 70, 73, 76, 79, 82, 85, 89, 92, 95, 98, 102, 105, 108, 111, 115, 118], "structure_before_relaxing_A": {"symbols": ["O", "O", "O", "O", "O", "O", "O", "O", "O", "O", "O", "O", "O", "O", "O", "O", "O", "O", "O", "O", "O", "O", "O", "O", "O", "O", "O", "O", "O", "O", "O", "O", "O", "Zr", "Zr", "Zr", "Zr", "Zr", "Zr", "Zr", "Zr", "Zr", "Zr", "Zr", "Ca", "Ca", "Ca", "Ca", "Ca", "Ca", "Ca", "Ca", "Ca", "Ca", "Ca", "O", "O", "O", "O", "O", "O", "O", "O", "O", "O", "O", "O", "O", "O", "O", "O", "O", "O", "O", "O", "O", "O", "O", "O", "O", "O", "O", "O", "O", "O", "O", "O", "O", "O", "O", "O", "O", "O", "O", "Sc", "Sc", "Sc", "Lu", "Lu", "Lu", "Lu", "Lu", "Lu", "Lu", "Sc", "Sc", "Sc", "La", "La", "La", "La", "La", "La", "La", "La", "La", "La", "La", "La", "La"], "cell": [[5.671, 0.0, 0.0], [0.0, 5.671, 0.0], [0.22205, 0.0, 49.485041]], "positions": [[1.350198, 1.7058, 49.031776], [1.128148, 1.7058, 7.564826], [1.128148, 1.7058, 15.582917], [3.963648, 1.1297, 8.471356], [3.963648, 1.1297, 16.489447], [1.929402, 4.5413, 49.031776], [1.707352, 4.5413, 7.564826], [1.707352, 4.5413, 15.582917], [4.542852, 3.9652, 8.471356], [4.542852, 3.9652, 16.489447], [0.603674, 0.229431, 2.004523], [0.603674, 0.229431, 10.022614], [0.603674, 0.229431, 18.040705], [2.231826, 3.064931, 2.004523], [2.231826, 3.064931, 10.022614], [2.231826, 3.064931, 18.040705], [1.128148, 1.7058, 4.46231], [1.128148, 1.7058, 12.480401], [1.128148, 1.7058, 20.498492], [3.963648, 1.1297, 3.555781], [3.963648, 1.1297, 11.573872], [3.963648, 1.1297, 19.591963], [1.707352, 4.5413, 4.46231], [1.707352, 4.5413, 12.480401], [1.707352, 4.5413, 20.498492], [4.542852, 3.9652, 3.555781], [4.542852, 3.9652, 11.573872], [4.542852, 3.9652, 19.591963], [5.067326, 5.441569, 6.013568], [5.067326, 5.441569, 14.031659], [3.439174, 2.606069, 6.013568], [3.439174, 2.606069, 14.031659], [3.439174, 2.606069, 22.04975], [0.0, 0.0, 0.0], [5.671, 0.0, 8.018091], [5.671, 0.0, 16.036182], [2.8355, 2.8355, 8.018091], [2.8355, 2.8355, 16.036182], [5.671, 0.0, 4.009045], [5.671, 0.0, 12.027136], [5.671, 0.0, 20.045227], [2.8355, 2.8355, 4.009045], [2.8355, 2.8355, 12.027136], [2.8355, 2.8355, 20.045227], [2.89674, 5.409649, 2.004523], [2.89674, 5.409649, 10.022614], [2.89674, 5.409649, 18.040705], [5.60976, 2.574149, 2.004523], [5.60976, 2.574149, 10.022614], [5.60976, 2.574149, 18.040705], [2.77426, 0.261351, 6.013568], [2.77426, 0.261351, 14.031659], [0.06124, 3.096851, 6.013568], [5.73224, 3.096851, 14.031659], [5.73224, 3.096851, 22.04975], [1.105928, 1.680295, 23.666027], [1.174251, 1.680295, 32.107655], [1.242574, 1.680295, 40.549283], [4.027483, 1.105036, 24.664392], [4.095806, 1.105036, 33.10602], [4.164129, 1.105036, 41.547648], [4.010402, 1.105036, 0.504235], [1.677679, 4.565964, 23.655922], [1.746002, 4.565964, 32.09755], [1.814325, 4.565964, 40.539178], [4.599234, 3.990705, 24.654286], [4.667557, 3.990705, 33.095914], [4.73588, 3.990705, 41.537542], [4.582153, 3.990705, 0.494129], [0.624855, 0.187419, 26.230783], [0.693178, 0.187419, 34.672411], [0.761501, 0.187419, 43.114039], [2.278969, 3.022919, 26.310345], [2.347292, 3.022919, 34.751973], [2.415615, 3.022919, 43.193601], [1.226144, 1.730464, 28.885206], [1.294467, 1.730464, 37.326834], [1.36279, 1.730464, 45.768462], [3.97559, 1.155205, 27.886841], [4.043913, 1.155205, 36.328469], [4.112236, 1.155205, 44.770097], [1.797895, 4.515795, 28.8751], [1.866218, 4.515795, 37.316728], [1.934541, 4.515795, 45.758356], [4.547341, 3.940536, 27.876736], [4.615664, 3.940536, 36.318364], [4.683987, 3.940536, 44.759992], [5.080308, 5.483581, 22.089531], [5.148631, 5.483581, 30.531159], [5.216954, 5.483581, 38.972787], [5.285277, 5.483581, 47.414415], [3.494516, 2.648081, 30.451597], [3.562839, 2.648081, 38.893225], [3.631162, 2.648081, 47.334853], [5.688081, 0.0, 24.160157], [5.756404, 0.0, 32.601785], [5.824727, 0.0, 41.043413], [2.852581, 2.8355, 24.160157], [2.920904, 2.8355, 32.601785], [2.989227, 2.8355, 41.043413], [2.8355, 2.8355, 0.0], [5.722243, 0.0, 28.380971], [5.790566, 0.0, 36.822599], [5.858889, 0.0, 45.264227], [2.886743, 2.8355, 28.380971], [2.955066, 2.8355, 36.822599], [3.023389, 2.8355, 45.264227], [2.948354, 5.433631, 26.281226], [3.016677, 5.433631, 34.722854], [3.085, 5.433631, 43.164482], [5.626469, 2.598131, 26.259902], [5.694792, 2.598131, 34.70153], [5.763115, 2.598131, 43.143158], [2.756808, 0.237369, 22.039088], [2.825131, 0.237369, 30.480716], [2.893454, 0.237369, 38.922344], [2.961777, 0.237369, 47.363972], [0.147016, 3.072869, 30.50204], [0.215339, 3.072869, 38.943668], [0.283662, 3.072869, 47.385296]]}, "structure_after_relaxing_A": {"symbols": ["O", "O", "O", "O", "O", "O", "O", "O", "O", "O", "O", "O", "O", "O", "O", "O", "O", "O", "O", "O", "O", "O", "O", "O", "O", "O", "O", "O", "O", "O", "O", "O", "O", "Zr", "Zr", "Zr", "Zr", "Zr", "Zr", "Zr", "Zr", "Zr", "Zr", "Zr", "Ca", "Ca", "Ca", "Ca", "Ca", "Ca", "Ca", "Ca", "Ca", "Ca", "Ca", "O", "O", "O", "O", "O", "O", "O", "O", "O", "O", "O", "O", "O", "O", "O", "O", "O", "O", "O", "O", "O", "O", "O", "O", "O", "O", "O", "O", "O", "O", "O", "O", "O", "O", "O", "O", "O", "O", "O", "Sc", "Sc", "Sc", "Lu", "Lu", "Lu", "Lu", "Lu", "Lu", "Lu", "Sc", "Sc", "Sc", "La", "La", "La", "La", "La", "La", "La", "La", "La", "La", "La", "La", "La"], "cell": [[5.671, 0.0, 0.0], [0.0, 5.671, 0.0], [0.22205, 0.0, 49.485041]], "positions": [[1.337683, 1.591135, 48.897932], [1.128148, 1.7058, 7.564826], [1.127499, 1.708696, 15.580442], [3.963648, 1.1297, 8.471356], [3.966842, 1.132148, 16.494971], [1.854688, 4.492264, 48.884726], [1.707352, 4.5413, 7.564826], [1.712449, 4.546678, 15.590819], [4.542852, 3.9652, 8.471356], [4.546157, 3.964625, 16.478758], [0.608991, 0.246975, 2.001618], [0.603674, 0.229431, 10.022614], [0.604346, 0.242022, 18.043651], [2.2068, 3.109209, 2.061158], [2.231826, 3.064931, 10.022614], [2.226216, 3.05759, 18.034935], [1.122357, 1.721588, 4.470579], [1.128148, 1.7058, 12.480401], [1.148873, 1.689111, 20.542666], [3.976845, 1.154843, 3.552767], [3.963648, 1.1297, 11.573872], [3.95089, 1.112666, 19.615836], [1.71058, 4.567732, 4.482379], [1.707352, 4.5413, 12.480401], [1.710233, 4.539575, 20.476249], [4.53954, 3.990797, 3.561364], [4.542852, 3.9652, 11.573872], [4.522048, 3.985785, 19.540541], [5.062848, 5.448841, 6.017347], [5.067326, 5.441569, 14.031659], [3.443145, 2.609528, 6.024936], [3.439174, 2.606069, 14.031659], [3.460244, 2.669453, 22.027908], [-0.023748, -0.047843, 0.024749], [5.671, 0.0, 8.018091], [5.673051, 0.001476, 16.037753], [2.8355, 2.8355, 8.018091], [2.836705, 2.834082, 16.034125], [5.672182, 0.010084, 4.023018], [5.671, 0.0, 12.027136], [5.658237, -0.006943, 20.053582], [2.827952, 2.849475, 4.010204], [2.8355, 2.8355, 12.027136], [2.851349, 2.835523, 20.04194], [2.884301, 5.409055, 2.057698], [2.89674, 5.409649, 10.022614], [2.894303, 5.402425, 18.032306], [5.630494, 2.582407, 2.057434], [5.60976, 2.574149, 10.022614], [5.6165, 2.579445, 18.022713], [2.774123, 0.273265, 6.029692], [2.77426, 0.261351, 14.031659], [0.057058, 3.10282, 6.025709], [5.73224, 3.096851, 14.031659], [5.755331, 3.086148, 22.196419], [1.109764, 1.666093, 23.664725], [1.174251, 1.680295, 32.107655], [1.240375, 1.676968, 40.548187], [3.988608, 1.062817, 24.603065], [4.095806, 1.105036, 33.10602], [4.160953, 1.093493, 41.535328], [3.898732, 0.940505, 0.372105], [1.692003, 4.573347, 23.719329], [1.746002, 4.565964, 32.09755], [1.817025, 4.561863, 40.535765], [4.590055, 3.99043, 24.674844], [4.667557, 3.990705, 33.095914], [4.74016, 3.979699, 41.525983], [4.69886, 3.834998, 0.375993], [0.610574, 0.190357, 26.230667], [0.693178, 0.187419, 34.672411], [0.759801, 0.17209, 43.096586], [2.281644, 3.011109, 26.318036], [2.347292, 3.022919, 34.751973], [2.41984, 3.009294, 43.177525], [1.230394, 1.724847, 28.892589], [1.294467, 1.730464, 37.326834], [1.369506, 1.700901, 45.72802], [3.974875, 1.152369, 27.880868], [4.043913, 1.155205, 36.328469], [4.115261, 1.133216, 44.755027], [1.798001, 4.513661, 28.870547], [1.866218, 4.515795, 37.316728], [1.931277, 4.492288, 45.719599], [4.552116, 3.934592, 27.880927], [4.615664, 3.940536, 36.318364], [4.690868, 3.916908, 44.749756], [5.117859, 5.426412, 22.059016], [5.147683, 5.483045, 30.53193], [5.216954, 5.483581, 38.972787], [5.299028, 5.473771, 47.39937], [3.495823, 2.646175, 30.453087], [3.562839, 2.648081, 38.893225], [3.629474, 2.628525, 47.305028], [5.696836, -0.003405, 24.165551], [5.756404, 0.0, 32.601785], [5.823331, -0.007155, 41.032653], [2.841233, 2.832691, 24.171027], [2.920904, 2.8355, 32.601785], [2.991401, 2.828703, 41.035067], [2.846324, 2.799827, 0.010355], [5.719715, 0.000287, 28.381297], [5.790566, 0.0, 36.822599], [5.863445, -0.022937, 45.231417], [2.889598, 2.831302, 28.383843], [2.955066, 2.8355, 36.822599], [3.026369, 2.817873, 45.246354], [2.943772, 5.425188, 26.278969], [3.016677, 5.433631, 34.722854], [3.082763, 5.419862, 43.149522], [5.629457, 2.602276, 26.252899], [5.694792, 2.598131, 34.70153], [5.769891, 2.583726, 43.126737], [2.771627, 0.238792, 22.181794], [2.82291, 0.235813, 30.479376], [2.893454, 0.237369, 38.922344], [2.961303, 0.226683, 47.327657], [0.147246, 3.072461, 30.500298], [0.215339, 3.072869, 38.943668], [0.278186, 3.03619, 47.340551]]}}, "run_times": ["r²SCAN relaxation of a strained layer in the DFT code, 4 runs (20 atoms): 23 to 150 s each on 16 vCPUs (AMD EPYC, Intel Xeon).", "r²SCAN bands and permittivity of a strained layer in the DFT code, 2 runs (20 atoms): 122 to 131 s each on 16 vCPUs (AMD EPYC, Intel Xeon).", "r²SCAN, HSE06, dielectric-dependent hybrid and spin–orbit levels of a strained layer in the DFT code, 2 runs (20 atoms): 105 to 318 s each on 16 vCPUs (AMD EPYC, Intel Xeon).", "r²SCAN relaxation of the superlattice (120 atoms): 234 s on 16 vCPUs (AMD EPYC)."]}